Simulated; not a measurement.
{"formula": "BeCdGe2As4", "space_group": "I-4", "property": "lattice thermal conductivity", "of": {"temperature_K": 300}, "method": {"name": "the phonons' Boltzmann equation with three-phonon, four-phonon and isotope scattering, and wave-like tunnelling between branches, on forces from r²SCAN", "program": "The DFT code, phono3py 4.13 and FourPhonon 1.3, with our own scripts for the force constants", "known_error": "In our test of r²SCAN near 300 K on 44 crystals that are bonded in three dimensions, it lay typically 13% above single crystals' measured values and 50% above polycrystals', and one in ten was off by a factor of 2."}, "notes": ["Be and Cd are ordered here on sites with like surroundings, over which a real sample may mix them at random. The conductivity is the ordered model's. Scattering by disorder is left out, so the disordered alloy's may be several times lower, above all where it mixes unlike masses.", "The conductivity is a mean over directions, for the perfect lattice as it is at 0 K, whether or not that survives to this temperature.", "The force constants were fitted to the forces in 178 randomly displaced supercells, with Born charges found by perturbation theory with r²SCAN.", "The strongest bonds set the cubic forces' share, which says little of a loosely held atom.", "The carriers' medians are weighted by the heat that each mode carries, and that of the free path needn't be the product of the other two. These medians follow whichever modes still carry the heat, so more scattering can raise them.", "Branches are counted from the lowest at each wavevector.", "The phonons' mesh has 1,210 wavevectors, and a listed mode's share of the heat is that of all its equivalent wavevectors together. The modes nearest Γ also stand for the longer waves that the mesh misses, so their shares, and those of the lowest frequencies, depend on the mesh.", "The grains' walls are taken to scatter every phonon. The values by axis within one grain have the bulk crystal's tunnelling.", "An element's sites are numbered in the order in which the structure lists them.", "Wavevectors q are in the reciprocal axes of the conventional cell."], "structure": {"cell": {"a": 5.66, "c": 11.203}, "sites": [["Be", "2a", 0, 0, 0], ["Cd", "2c", 0, 0.5, 0.25], ["Ge", "2b", 0, 0, 0.5], ["Ge", "2d", 0, 0.5, 0.75], ["As", "8g", 0.2254, 0.2497, 0.8849]], "relaxed_in": "r²SCAN", "starting_structure": "a calculated one from the Open Quantum Materials Database"}, "values": {"conductivity_W_per_m_K": 14, "conductivity_by_axis_W_per_m_K": {"a": 15, "b": 15, "c": 12}, "isotopically_pure_conductivity_W_per_m_K": 15, "conductivity_in_100_nm_grains_W_per_m_K": 5.4, "conductivity_by_axis_within_one_100_nm_grain_W_per_m_K": {"a": 6.0, "b": 6.0, "c": 4.1}, "frequency_below_which_heat_is_carried_in_100_nm_grains_cm-1": {"50%": 59, "90%": 140}, "percent_of_heat_by_the_lowest_three_branches_in_100_nm_grains": 58, "lattice_thermal_diffusivity_mm2_per_s": 8.5, "isochoric_heat_capacity_MJ_per_m3_K": 1.68, "heat_carriers": {"median_free_path_nm": 270, "median_speed_km_per_s": 2.3, "median_lifetime_ps": 100, "percent_of_heat_capacity_that_carries_half_the_heat": 0.7}, "frequency_below_which_heat_is_carried_cm-1": {"50%": 41, "90%": 97}, "percent_of_heat_by_frequency_cm-1": {"0 to 20": 11, "20 to 40": 38, "40 to 60": 28, "60 to 80": 7, "80 to 100": 6, "100 to 120": 4, "120 to 140": 1, "over 140": 4}, "percent_of_heat_by_branch": {"1": 31, "2": 26, "3": 25, "4": 2, "5": 4, "6": 3, "7 to 24": 10}, "modes_that_carry_the_most_heat": [{"branch": 3, "at": "q = (1/11, 0, 0)", "equivalent_wavevectors": 4, "frequency_cm-1": 24, "speed_km_per_s": 4.4, "lifetime_ps": 280, "percent_of_heat": 5.2}, {"branch": 3, "at": "q = (1/11, 0, 1/5)", "equivalent_wavevectors": 8, "frequency_cm-1": 39, "speed_km_per_s": 4.5, "lifetime_ps": 120, "percent_of_heat": 4.3}, {"branch": 1, "at": "q = (1/11, 0, 1/5)", "equivalent_wavevectors": 8, "frequency_cm-1": 19, "speed_km_per_s": 2.2, "lifetime_ps": 400, "percent_of_heat": 3.5}, {"branch": 1, "at": "q = (1/11, 0, 0)", "equivalent_wavevectors": 4, "frequency_cm-1": 16, "speed_km_per_s": 2.9, "lifetime_ps": 350, "percent_of_heat": 2.8}, {"branch": 3, "at": "q = (1/11, 1/11, 0)", "equivalent_wavevectors": 4, "frequency_cm-1": 36, "speed_km_per_s": 4.5, "lifetime_ps": 160, "percent_of_heat": 2.7}, {"branch": 3, "at": "q = (0, 0, 1/5)", "equivalent_wavevectors": 2, "frequency_cm-1": 27, "speed_km_per_s": 4.4, "lifetime_ps": 250, "percent_of_heat": 2.7}, {"branch": 2, "at": "q = (1/11, 0, 1/5)", "equivalent_wavevectors": 8, "frequency_cm-1": 25, "speed_km_per_s": 2.9, "lifetime_ps": 150, "percent_of_heat": 2.2}, {"branch": 3, "at": "q = (1/11, 1/11, 1/5)", "equivalent_wavevectors": 8, "frequency_cm-1": 48, "speed_km_per_s": 4.5, "lifetime_ps": 69, "percent_of_heat": 2.2}], "heat_capacity_weighted_anharmonic_linewidth_percent_of_frequency": 0.56, "cubic_forces_at_classical_thermal_displacements_percent_of_harmonic": 16, "four_phonon_percent_of_heat_carrying_phonons_scattering": 10, "tunnelling_percent_of_conductivity": 0}, "ground_state": {"method": "r²SCAN", "program": "dft", "energy_above_hull_meV_per_atom": 39, "magnetic_order": "none"}, "notes_on_the_results": {"notes": ["The conductivity would be 11% higher without four-phonon scattering, and 1% lower in the relaxation-time approximation.", "Our own correction for the longest sound waves, which phono3py's mesh samples poorly, gives 13% of the conductivity.", "By the fitted force constants, the lowest optical mode at Γ is 70 cm⁻¹, moving the atoms mostly perpendicular to c, with 44% of its kinetic energy on As, 38% on Cd and 16% on Ge (15% on Ge1); and the lowest mode of the waves that double the cell, at q = (1/2, 1/2, 0), is 49 cm⁻¹, moving the atoms mostly perpendicular to c, with 51% of its kinetic energy on Cd, 37% on As and 13% on Ge (13% on Ge2).", "A separate calculation of its harmonic spectrum, by frozen waves, found no imaginary mode at its own wavevectors.", "The remaining notes are on the crystal's structure and ground state.", "At its size, the gap in r²SCAN is typically 20 to 40% too narrow, by our tests, and can be under half the real one."]}, "run_times": {"this_property": ["Drawing of randomly displaced supercells: 1 s on 4 vCPUs (AMD EPYC).", "r²SCAN single point, 66 runs: from 10 s (40 atoms, 2×2×2 k-mesh) to 26 s (40 atoms, 12 k-points) on 16 vCPUs, summing to 16 min.", "r²SCAN single point, 116 runs: from 15 s (24 atoms, 12 k-points) to 36 s (32 atoms, 12 k-points) on 4 vCPUs (AMD EPYC), summing to 49 min.", "r²SCAN DFPT permittivity and Born charges with their ground state (8 atoms, 200 k-points, further k-points of its own for the field's response): 1.9 min on 16 vCPUs (AMD EPYC).", "phono3py and FourPhonon, phonon Boltzmann transport with three-phonon scattering and randomly sampled four-phonon processes, after a fit of force constants to given forces (8 atoms, 1,210 three-phonon q-points): 3.3 min on 16 vCPUs (AMD EPYC).", "Together these used 8.8 vCPU-hours."]}}